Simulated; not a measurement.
{"formula": "Y4Ni3Cu", "space_group": "Pmm2", "property": "relaxed structure and formation energy", "method": {"name": "r²SCAN", "program": "dft", "known_error": "On alloys and other crystals with few anions or none in our tests, it missed measured formation enthalpies by 0.05 eV per atom and volumes by 1.5% on average. Its competing phases and elements may have used any of our builds. Put on one zero, their energies agreed within 0.13 meV per atom in nine of ten, but about one magnetic run in fifty ended in another state."}, "notes": ["A learned potential took the relaxation's first steps, and DFT finished it. No distortion of lower symmetry was looked for, except any that an order of spins or orbitals brings, so the crystal may be unstable against one.", "The hull is built from a list of measured and predicted phases of these elements, in the same method. Most of those were relaxed by a learned potential and then loosely by DFT, which in a few left the potential's cell as it was.", "In our tests the cohesive energies of 22 transition metals missed by 0.4 eV per atom on average, and a compound carries its elements' errors in proportion.", "The states at the Fermi level are averaged over about 0.1 eV.", "A label such as Y1 counts that element's sites, in the structure's order.", "The formation energy is relative to hcp Y (ferromagnetic in r²SCAN, unlike the real metal; the moments lower that metal by about 40 meV per Y atom), ferromagnetic fcc Ni and fcc Cu.", "Our list of phases has no other structure of this formula, so none was compared."], "structure": {"cell": {"a": 3.754, "b": 4.263, "c": 10.187}, "sites": [["Y", "1a", 0, 0, 0], ["Y", "1b", 0, 0.5, 0.2851], ["Y", "1c", 0.5, 0, 0.5023], ["Y", "1d", 0.5, 0.5, 0.774], ["Ni", "1a", 0, 0, 0.7106], ["Ni", "1b", 0, 0.5, 0.5696], ["Ni", "1c", 0.5, 0, 0.2096], ["Cu", "1d", 0.5, 0.5, 0.0723]], "relaxed_in": "r²SCAN", "before_relaxation": {"source": "a calculated one from the Alexandria database", "space_group": "Pmm2", "cell": {"a": 3.729, "b": 4.331, "c": 10.223}, "sites": [["Y", "1a", 0, 0, 0], ["Y", "1b", 0, 0.5, 0.286], ["Y", "1c", 0.5, 0, 0.5024], ["Y", "1d", 0.5, 0.5, 0.7751], ["Ni", "1a", 0, 0, 0.7132], ["Ni", "1b", 0, 0.5, 0.5682], ["Ni", "1c", 0.5, 0, 0.2115], ["Cu", "1d", 0.5, 0.5, 0.071]]}}, "values": {"formation_energy_eV_per_atom": -0.34, "energy_above_hull_meV_per_atom": 3, "cohesive_energy_eV_per_atom": 4.63, "band_gap_eV": 0.0, "states_at_fermi_level_per_eV_per_atom": 0.71, "unenhanced_sommerfeld_coefficient_mJ_per_K2_per_mol_of_atoms": 1.68, "density_g_per_cm3": 6.06, "volume_Å3_per_atom": 20.37, "magnetic_order": "none", "dimensions_of_bonding": 3, "is_polar": true, "nearest_neighbours_Å": {"Ni–Cu": 2.55, "Ni–Ni": 2.57, "Y–Ni": 2.8, "Y–Cu": 2.87}, "neighbours": {"Y1": "3 Ni (2 at 2.84 and 1 at 2.95 Å), 4 Cu at 2.93 Å and 8 Y (2 at 3.60, 4 at 3.66 and 2 at 3.75 Å)", "Y2": "2 Cu at 2.87 Å, 5 Ni (1 at 2.90 and 4 at 2.94 Å) and 6 Y at 3.60 Å", "Y3": "7 Ni (2 at 2.83, 4 at 2.92 and 1 at 2.98 Å) and 6 Y (2 at 3.49 and 4 at 3.60 Å)", "Y4": "6 Ni (2 at 2.80 and 4 at 2.91 Å), 1 Cu at 3.04 Å and 8 Y (2 at 3.49, 4 at 3.66 and 2 at 3.75 Å)", "Ni1 and Ni2": "2 Ni at 2.57 Å and 7 Y at 2.80 to 2.95 Å", "Ni3": "2 Cu at 2.55 Å (113° apart) and 7 Y (2 at 2.84, 4 at 2.94 and 1 at 2.98 Å)", "Cu": "2 Ni at 2.55 Å (113° apart) and 7 Y (2 at 2.87, 4 at 2.93 and 1 at 3.04 Å)"}, "shortest_distances_of_other_pairs_Å": {"Cu–Cu": 3.75}, "lowest_mixture_of_other_formulas": [{"formula": "YNi", "space_group": "Pnma", "share_of_atoms": 0.667, "formation_energy_eV_per_atom": -0.374, "structure_is_from": "the Materials Project"}, {"formula": "Y4NiCu3", "space_group": "Pm", "share_of_atoms": 0.333, "formation_energy_eV_per_atom": -0.282, "structure_is_by_analogy": true}], "energy_above_that_mixture_meV_per_atom": 3}, "notes_on_the_results": {"notes": ["The relaxed crystal is itself among the listed phases, one from Alexandria.", "No lower state came from starting with parallel or opposed spins."]}, "run_times": {"relaxation_and_ground_state": ["The learned potential PET-OMat, first guess at the structure, which DFT may not use (8 atoms): 10 s on 4 vCPUs (AMD EPYC).", "r²SCAN single point, 13 runs (8 atoms): from 18 s (210 k-points, light settings) to 34 s (210 k-points, spin-polarised, light settings) on 4 vCPUs (AMD EPYC), summing to 5.7 min.", "r²SCAN relaxation, 2 runs (8 atoms, 5 steps): 15 s (240 k-points) and 27 s (528 k-points) on 16 vCPUs (AMD EPYC).", "r²SCAN single point with band energies (8 atoms, 288 k-points, bands at 261 k-points): 15 s on 16 vCPUs (AMD EPYC).", "Together these used 39 vCPU-minutes."]}}